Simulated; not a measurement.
{"formula": "LiCuRu2O6", "space_group": "Cm", "property": "magnetic ground state among collinear orders", "method": {"name": "r²SCAN", "program": "dft", "known_error": "On oxides and halides that come out as metals without a U in our tests, it told rightly whether a magnet has a net moment or is an antiferromagnet in 25 of 44, and gave moments to 32 of 38 that have no magnetic order. Its competing phases and elements may have used any of our builds. Put on one zero, their energies agreed within 0.13 meV per atom in nine of ten, but about one magnetic run in fifty ended in another state."}, "notes": ["The moments are spins alone, and a site's is that within a sphere whose radius is about 0.4 of its atom's shortest bond. That holds only a third to three quarters of a 4d or 5d ion's spin.", "A label such as Ru1 counts that element's sites, in the structure's order.", "r²SCAN binds monovalent Cu in oxides too weakly against divalent Cu and the metal, by about 0.1 eV for each Cu atom in our test against measurement. So it makes Cu₂O unstable against CuO and Cu, though the real one is stable.", "Without a U, r²SCAN can turn an insulating oxide or halide with moments into a metal.", "r²SCAN can give a metal moments that are too large, or that the real one lacks, and can choose the wrong order."], "caution": "Some of these results are doubtful; see the notes after them.", "values": {"magnetic_order": "antiferromagnetic", "kind_of_order_is_decided_in_this_method": true, "net_moment_μB_per_formula_unit": 0.0, "site_moments_μB": {"Cu": [0.38, -0.38], "Ru1": [1.18, -1.18], "Ru2": [1.11, -1.11], "O1": [0.1, -0.1], "O2": [0.25, -0.25], "O3": [0.2, -0.2], "O4": [0.07, -0.07], "O5": [0.06, -0.06], "O6": [0.07, -0.07]}, "list_of_orders": [{"order": "spins opposed in none of the Ru1–Ru1 pairs at 2.87 Å, none of the Ru1–Ru2 pairs at 3.11 Å, all at 5.31 Å and none at 5.95 Å", "energy_meV_per_magnetic_atom": -1.0}, {"order": "parallel spins on Ru1 and Ru2 with Cu opposed", "energy_meV_per_magnetic_atom": 0}, {"order": "spins opposed in none of the Ru1–Ru1 pairs at 2.87 Å, all of the Ru1–Ru2 pairs at 3.11 Å, none at 5.31 Å and none at 5.95 Å", "energy_meV_per_magnetic_atom": 0.5}, {"order": "the ground state's order (spins opposed in none of the Ru1–Ru1 pairs at 2.87 Å, all of the Ru1–Ru2 pairs at 3.11 Å, all at 5.31 Å and none at 5.95 Å)", "energy_meV_per_magnetic_atom": 0.6}, {"order": "spins opposed in all of the Ru1–Ru1 pairs at 2.87 Å, half of the Ru1–Ru2 pairs at 3.11 Å, half at 5.31 Å and all at 5.95 Å", "energy_meV_per_magnetic_atom": 127}]}, "structure": {"cell": {"a": 17.152, "b": 2.865, "c": 5.82, "beta": 102.71}, "sites": [["Li", "2a", 0, 0, 0], ["Cu", "2a", 0.3002, 0, 0.4294], ["Ru", "2a", 0.6229, 0, 0.3622], ["Ru", "2a", 0.9781, 0, 0.5128], ["O", "2a", 0.0978, 0, 0.5772], ["O", "2a", 0.1191, 0, 0.1359], ["O", "2a", 0.4742, 0, 0.7431], ["O", "2a", 0.4984, 0, 0.2793], ["O", "2a", 0.7342, 0, 0.4801], ["O", "2a", 0.8673, 0, 0.3816]], "relaxed_in": "r²SCAN", "starting_structure": "a calculated one from the Alexandria database"}, "ground_state": {"method": "r²SCAN", "program": "dft", "energy_above_hull_meV_per_atom": 110}, "notes_on_the_results": {"notes": ["By their coarse meshes of k-points, the list's energies can be several meV off.", "Spins are parallel out to 2.86 Å, and opposed in all of the Ru1–Ru2 pairs at 3.15 Å. The spins form (100) layers 2.4 to 5.9 Å apart, two up and two down.", "This is the lowest state found from 23 collinear starts. The list's distances and energies, per Ru, are from rougher runs with fewer k-points, on the structure relaxed from parallel spins. With the two compared states relaxed and with the full k-points, this state lies 15.1 meV per Ru below the state whose large Ru spins are parallel. The order that is lowest in the list ends 14.6 meV per Ru above this one. The list leaves out further states, from +60 up.", "This order ends lower than in the list, after a relaxation that shifts atoms by up to 0.09 Å.", "The ground state leaves out spin–orbit coupling, which is strong on Ru, and can change or remove the moments, and with them the order and any gap."]}}